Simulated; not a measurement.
{"material": "bilayer SbAsO₃", "family": "bilayers of layered halides, oxides and other crystals", "design": {"layer": "SbAsO3"}, "joint": "bilayer SbAsO₃", "method": "Two layers in vacuum, at 0 K, with their atoms and lattice relaxed in r²SCAN+rVV10 (PAW, 500 eV, and 700 eV for the lattice). They are also pressed up to 1.2 Å closer and relaxed again, and the lower minimum is kept. Stiffnesses are those between the layers' centres of mass, with each plane of atoms free to move as a whole, and that for shear is the mean of two directions. The parted layers keep the joint's lattice. Where a crystal has two unlike gaps that alternate, only one is calculated. Band gaps are found on a k-mesh, where any spin–orbit shift is r²SCAN's, and any shift to HSE06 is interpolated from a mesh that may be coarser. Energies and forces have no spin–orbit coupling or dipole correction. No other stacking, magnetic order or charge-density wave is sought.", "check_against_measurements": {"summary": "The gap was compared with those of 43 bulk crystals (Crystallography Open Database), 36 of them with halogens outermost. On the 40 that gave a value it was 0.02 Å too wide on average, and 0.11 Å off in a change between two of them, against 1.0 Å for predicting none. Only three had gaps under 2 Å, which came out about 0.16 Å too narrow, and without them the error is 0.09 Å against 0.46. All but one had at most 8 atoms in a layer's cell, as only half of the list does. The comparison leaves out hydroxides, which are unchecked, and five layers with pnictogens outermost that had been compared earlier, one of which was 1.1 Å wider than its bulk crystal. The stiffnesses were compared with 13 crystals' each, nearly all from a bulk crystal's elastic constants or vibrations, which needn't be a bilayer's. A change in the shear stiffness was off by a factor of 2.3, against 2.7 for predicting none, and one in the normal stiffness by a factor of 2.6, which is no better than predicting none. Without that same pnictogen the factors are 1.5 and 1.9. The work of separation is unchecked.", "properties": {"gap between the layers": {"bar": "met", "least_change_taken_as_resolved": "0.35 Å"}}, "failed": {"normal stiffness": "an error in a change of 0.96 in the logarithm, against a bar of 0.25 and 0.88 for predicting no change"}}, "start": "The layers began as they lie in a measured crystal, of space group 14 (the Crystallography Open Database's entry 9015432; General Meeting of the International Mineralogical Association 19, 142, 2006). Their gap began at 2.49 Å. Once relaxed, they were pressed 1.1 Å closer and relaxed again, which led to the same energy, within 0.002 J/m².", "spins": "The calculation has no spin polarisation.", "k_mesh": [12, 10], "values": {"normal_stiffness_GPa_per_nm": 73.6, "breathing_mode_per_cm": 35.8, "breathing_mode_share_of_rigid_motion": 0.92, "shear_stiffness_GPa_per_nm": 34.9, "shear_modes_per_cm": [20.9, 24.9], "gap_between_outermost_nuclei_angstrom": 2.397, "nearest_atoms": "O–Sb", "nearest_distance_angstrom": 3.2, "work_of_separation_J_per_m2": 0.37, "rigid_pull_angstrom_and_J_per_m2": [[-0.3595, 0.0832], [-0.1795, 0.017], [0.0005, 0.0], [0.1805, 0.0118], [0.3605, 0.0391], [0.5405, 0.0736], [0.7205, 0.11], [0.9005, 0.1454], [1.0805, 0.178]], "one_layer_as_it_lies_in_the_joint": {"method": "HSE06 plus r²SCAN's spin–orbit shift", "band_gap_eV": 5.08}, "bilayer": {"method": "HSE06 plus r²SCAN's spin–orbit shift", "band_gap_eV": 4.79}}, "structure_before_relaxing": {"lattice_angstrom": [[4.576, 0.0, 0.0], [-0.4768, 5.4005, 0.0], [0.0, 0.0, 25.92]], "symbols": ["Sb", "O", "O", "O", "As", "As", "O", "O", "O", "Sb", "Sb", "O", "O", "O", "As", "As", "O", "O", "O", "Sb"], "positions_angstrom": [[4.47, 0.927, 8.307], [1.766, 0.241, 8.232], [4.236, 0.384, 10.195], [3.492, 4.502, 7.641], [1.779, 4.018, 7.655], [4.305, 1.318, 11.701], [1.71, 3.084, 9.16], [3.815, 2.942, 11.123], [1.442, 1.802, 11.714], [1.944, 3.627, 11.048], [-0.371, 4.474, 17.613], [2.334, 5.159, 17.688], [0.607, 0.898, 18.279], [-0.137, 5.016, 15.725], [2.321, 1.383, 18.265], [-0.206, 4.083, 14.219], [2.389, 2.316, 16.76], [2.657, 3.598, 14.206], [0.284, 2.459, 14.797], [2.156, 1.774, 14.872]], "layer": [0, 0, 0, 0, 0, 0, 0, 0, 0, 0, 1, 1, 1, 1, 1, 1, 1, 1, 1, 1]}, "structure": {"lattice_angstrom": [[4.5376, 0.0265, 0.0], [-0.4418, 5.3583, 0.0], [0.0, 0.0, 25.92]], "symbols": ["Sb", "O", "O", "O", "As", "As", "O", "O", "O", "Sb", "Sb", "O", "O", "O", "As", "As", "O", "O", "O", "Sb"], "positions_angstrom": [[4.441, 0.883, 8.34], [1.795, 0.195, 8.225], [4.238, 0.377, 10.241], [3.549, 4.378, 7.773], [1.837, 3.919, 7.658], [4.275, 1.327, 11.746], [1.677, 2.986, 9.173], [3.802, 2.94, 11.133], [1.45, 1.792, 11.761], [1.909, 3.614, 11.049], [-0.345, 4.502, 17.58], [2.301, 5.19, 17.694], [0.547, 1.006, 18.146], [-0.142, 5.008, 15.679], [2.259, 1.466, 18.261], [-0.18, 4.058, 14.174], [2.419, 2.399, 16.746], [2.646, 3.593, 14.158], [0.294, 2.445, 14.787], [2.186, 1.771, 14.871]], "layer": [0, 0, 0, 0, 0, 0, 0, 0, 0, 0, 1, 1, 1, 1, 1, 1, 1, 1, 1, 1]}, "run_times": ["r²SCAN+rVV10 relaxation of the lattice in the DFT code, 2 runs (20 atoms): 302 to 476 s each on 16 vCPUs (AMD EPYC).", "r²SCAN+rVV10 relaxation, 3 runs (10 to 20 atoms): 35 to 303 s each on 16 vCPUs (AMD EPYC, Intel Xeon).", "r²SCAN+rVV10 single points, 15 runs (20 atoms): 146 to 858 s each on 16 vCPUs (AMD EPYC, Intel Xeon).", "r²SCAN+rVV10 band edges, 4 runs (10 to 20 atoms): 12 to 21 s each on 16 vCPUs (AMD EPYC, Intel Xeon).", "r²SCAN spin–orbit band edges (10 atoms): 103 s on 16 vCPUs (AMD EPYC).", "HSE06 band edges, 2 runs (10 to 20 atoms): 201 to 342 s each on 16 vCPUs (AMD EPYC).", "r²SCAN spin–orbit band edges (20 atoms): 233 s on 60 vCPUs (AMD EPYC)."]}